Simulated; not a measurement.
{"material": "monolayer BiOCl on Ti₂CCl₂", "family": "contacts to monolayer semiconductors", "design": {"channel": "BiOCl", "contact": "Ti2CCl2", "face": null}, "system": "monolayer BiOCl on Ti₂CCl₂", "channel": "BiOCl", "contact": "Ti₂CCl₂", "contact_structure": "chlorine-ended MXene", "contact_face": "(0001)", "method": "One unstrained sheet on a slab of the contact, relaxed in r²SCAN+rVV10 by our DFT code, with 0.1 eV of Gaussian smearing, from a structure that the learned potential PET-MAD had chosen and relaxed. The Fermi level and the electrostatic potential are from r²SCAN+rVV10 single points in our DFT code. The work of separation is from r²SCAN+rVV10 single points on the whole and its two parts, in our DFT code. The free sheet's HSE06 band edges, from our DFT code, with spin–orbit shifts from HSE06 runs with and without the coupling in our DFT code, are placed by the electrostatic potential at the sheet's innermost atoms. The values are the cells' weighted mean. The check against measurements used spin–orbit shifts from r²SCAN+rVV10 in VASP, and wasn't repeated with the shifts that are used here.", "check_against_measurements": {"summary": "Against published spectra of 18 monolayers on clean conductors (such as those of Bruix et al.), hole barriers were 0.20 eV off (root mean square, and 0.64 at worst), and the change from one channel to another 0.13 eV off, while three monolayer transistors' electron barriers (Xing et al. and Liu et al.) were 0.16 to 0.63 eV under the calculated ones. The change from one contact to another is much less sure: in those spectra it was 0.23 eV off, no better than predicting no change (0.20), and in devices, mostly of thicker flakes that were calculated as one sheet, it was 0.34 eV off against 0.42, a gain that rests on one laboratory's series, with only 5 of 14 large calculated changes measured at half their size or more. One more measured contact gave no result, as its relaxation didn't settle. A later comparison, with one spectrum each of MoSSe, WSSe, PtTe₂, phosphorene, arsenene and PbI₂ (such as that of Sakano et al.), was worse: their hole barriers were 0.38 eV off (0.73 for phosphorene), and a change of channel 0.41 eV, against 0.73 for predicting none. Beyond those, only the dichalcogenides of Mo and W, PtSe₂, InSe and GaSe were compared. The other properties, the metallic compounds and most of the other contacts weren't.", "properties": {"electron barrier": {"bar": "missed, with an error of 0.23 eV in a change of contact in spectra, against 0.20 for predicting no change, though it met the bar in devices and, over all the spectra, for a change of channel", "least_change_taken_as_resolved": "0.45 eV"}, "hole barrier": {"bar": "missed, with an error of 0.23 eV in a change of contact in spectra, against 0.20 for predicting no change, though it met the bar in devices and, over all the spectra, for a change of channel", "least_change_taken_as_resolved": "0.45 eV"}}, "failed": {"a barrier's change between two contacts, against spectra": "an error in a change of 0.23 eV, against a bar of 0.40 and 0.20 for predicting no change, though it beat that against devices"}}, "limits": "This is an ideal, clean and static contact to an undoped sheet, unlike a metal that is evaporated straight onto one. The free sheet's edges are moved rigidly, which leaves out the contact's screening of the gap and the mixing of their states. Barriers read from transistors can be far lower. Only pure Fe, Co and Ni have spin, and no charge density wave is looked for, though a contact's free top layer can relax into one. The sheet can shift one thin slab's work function by up to about 0.3 eV.", "definitions": "The electron barrier is the sheet's conduction edge less the Fermi level, and the hole barrier the Fermi level less its valence edge. The spacing is between the two facing planes of atoms. The work of separation parts the two without letting either relax.", "free_sheet": {"structure": "matlockite type", "lattice_A": [3.851, 3.851], "ionisation_energy_eV": 8.152, "electron_affinity_eV": 4.731}, "values": {"electron_barrier_eV": -0.097, "hole_barrier_eV": 3.519, "work_function_of_slab_underside_eV": 4.605, "vacuum_level_change_on_adding_sheet_eV": 0.056, "rigid_work_of_separation_J_per_m2": 0.228, "spacing_between_outer_planes_A": 3.165}, "cells": [{"contact_thickness": "2 layers", "contact_strains": [0.0165, -0.0218], "area_A2": 44.5, "weight": 1, "values": {"electron_barrier_eV": -0.097, "hole_barrier_eV": 3.519, "work_function_of_slab_underside_eV": 4.605, "vacuum_level_change_on_adding_sheet_eV": 0.056, "rigid_work_of_separation_J_per_m2": 0.228, "spacing_between_outer_planes_A": 3.165}, "largest_force_eV_per_A": 0.004, "structure_from_learned_potential": {"cell_A": [[3.851, 3.851, 0.0], [-7.703, 3.851, 0.0], [0.0, 0.0, 36.885]], "symbols": ["Bi", "Cl", "Bi", "O", "O", "Cl", "Bi", "Cl", "Bi", "O", "O", "Cl", "Bi", "Cl", "Bi", "O", "O", "Cl", "Cl", "Cl", "Cl", "Cl", "Cl", "Ti", "Ti", "Ti", "Ti", "Ti", "C", "C", "C", "C", "C", "Ti", "Ti", "Ti", "Ti", "Ti", "Cl", "Cl", "Cl", "Cl", "Cl", "Cl", "Cl", "Cl", "Cl", "Cl", "Ti", "Ti", "Ti", "Ti", "Ti", "C", "C", "C", "C", "C", "Ti", "Ti", "Ti", "Ti", "Ti", "Cl", "Cl", "Cl", "Cl", "Cl"], "positions_A": [[-2.552, 8.231, 28.486], [-0.623, 10.157, 29.884], [-0.629, 10.156, 25.957], [-2.55, 10.158, 27.216], [-0.626, 8.231, 27.213], [-2.544, 8.233, 24.527], [1.299, 4.38, 28.487], [3.226, 6.307, 29.885], [3.222, 6.305, 25.957], [1.299, 6.306, 27.214], [3.226, 4.382, 27.216], [1.303, 4.386, 24.527], [1.3, 8.232, 28.486], [3.227, 10.157, 29.883], [3.224, 10.158, 25.955], [1.299, 10.157, 27.214], [3.225, 8.231, 27.214], [1.289, 8.219, 24.518], [0.741, 3.045, 21.336], [-0.032, -0.033, 21.336], [-1.564, 5.366, 21.337], [-2.337, 2.281, 21.34], [-4.649, 4.592, 21.339], [2.039, 4.348, 19.681], [1.269, 1.266, 19.681], [-4.122, 2.808, 19.681], [-1.042, 3.578, 19.681], [-3.353, 5.889, 19.681], [0.243, 4.862, 18.564], [-0.528, 1.781, 18.563], [-5.921, 3.322, 18.564], [-2.839, 4.093, 18.564], [2.552, 2.552, 18.563], [0.756, 3.07, 17.451], [-0.014, -0.012, 17.45], [-1.554, 5.381, 17.452], [-2.325, 2.3, 17.452], [-4.635, 4.61, 17.451], [2.054, 4.365, 15.788], [1.284, 1.284, 15.788], [-4.108, 2.824, 15.788], [-1.027, 3.595, 15.788], [-3.338, 5.906, 15.788], [0.77, 3.081, 12.563], [0.0, 0.0, 12.563], [-1.541, 5.392, 12.563], [-2.311, 2.311, 12.563], [-4.622, 4.622, 12.563], [2.054, 4.365, 10.894], [1.284, 1.284, 10.894], [-4.108, 2.824, 10.894], [-1.027, 3.595, 10.894], [-3.338, 5.906, 10.894], [0.257, 4.878, 9.782], [-0.514, 1.797, 9.782], [-5.906, 3.338, 9.782], [-2.824, 4.108, 9.782], [2.568, 2.568, 9.782], [0.77, 3.081, 8.668], [0.0, 0.0, 8.668], [-1.541, 5.392, 8.668], [-2.311, 2.311, 8.668], [-4.622, 4.622, 8.668], [2.054, 4.365, 7.0], [1.284, 1.284, 7.0], [-4.108, 2.824, 7.0], [-1.027, 3.595, 7.0], [-3.338, 5.906, 7.0]]}, "structure_after_dft": {"cell_A": [[3.851, 3.851, 0.0], [-7.703, 3.851, 0.0], [0.0, 0.0, 36.885]], "symbols": ["Bi", "Cl", "Bi", "O", "O", "Cl", "Bi", "Cl", "Bi", "O", "O", "Cl", "Bi", "Cl", "Bi", "O", "O", "Cl", "Cl", "Cl", "Cl", "Cl", "Cl", "Ti", "Ti", "Ti", "Ti", "Ti", "C", "C", "C", "C", "C", "Ti", "Ti", "Ti", "Ti", "Ti", "Cl", "Cl", "Cl", "Cl", "Cl", "Cl", "Cl", "Cl", "Cl", "Cl", "Ti", "Ti", "Ti", "Ti", "Ti", "C", "C", "C", "C", "C", "Ti", "Ti", "Ti", "Ti", "Ti", "Cl", "Cl", "Cl", "Cl", "Cl"], "positions_A": [[-2.55, 8.238, 28.354], [-0.623, 10.165, 29.741], [-0.625, 10.163, 25.823], [-2.546, 10.166, 27.088], [-0.624, 8.237, 27.087], [-2.541, 8.247, 24.448], [1.302, 4.387, 28.354], [3.228, 6.313, 29.741], [3.227, 6.312, 25.822], [1.3, 6.312, 27.087], [3.229, 4.39, 27.088], [1.31, 4.396, 24.448], [1.303, 8.239, 28.354], [3.227, 10.163, 29.741], [3.229, 10.166, 25.822], [1.3, 10.164, 27.089], [3.227, 8.237, 27.089], [1.287, 8.223, 24.446], [0.736, 3.042, 21.282], [-0.038, -0.036, 21.282], [-1.565, 5.366, 21.281], [-2.34, 2.281, 21.284], [-4.65, 4.591, 21.284], [2.032, 4.344, 19.613], [1.262, 1.262, 19.613], [-4.128, 2.805, 19.612], [-1.048, 3.574, 19.612], [-3.359, 5.885, 19.612], [0.241, 4.862, 18.524], [-0.529, 1.78, 18.524], [-5.921, 3.322, 18.524], [-2.839, 4.093, 18.524], [2.552, 2.551, 18.524], [0.761, 3.069, 17.435], [-0.01, -0.012, 17.435], [-1.55, 5.38, 17.435], [-2.32, 2.299, 17.435], [-4.631, 4.61, 17.435], [2.054, 4.365, 15.765], [1.284, 1.284, 15.765], [-4.108, 2.824, 15.765], [-1.027, 3.595, 15.765], [-3.338, 5.906, 15.765], [0.77, 3.081, 12.66], [0.0, 0.0, 12.66], [-1.541, 5.392, 12.66], [-2.311, 2.311, 12.66], [-4.622, 4.622, 12.66], [2.054, 4.365, 10.989], [1.284, 1.284, 10.989], [-4.108, 2.824, 10.989], [-1.027, 3.595, 10.989], [-3.338, 5.906, 10.989], [0.257, 4.878, 9.9], [-0.514, 1.797, 9.9], [-5.906, 3.338, 9.9], [-2.824, 4.108, 9.9], [2.568, 2.568, 9.9], [0.77, 3.081, 8.812], [0.0, 0.0, 8.812], [-1.541, 5.392, 8.812], [-2.311, 2.311, 8.812], [-4.622, 4.622, 8.812], [2.054, 4.365, 7.14], [1.284, 1.284, 7.14], [-4.108, 2.824, 7.14], [-1.027, 3.595, 7.14], [-3.338, 5.906, 7.14]]}}], "run_times": ["starting structure from the learned potential PET-MAD (68 atoms): 59 s on 16 vCPUs (AMD EPYC).", "r²SCAN+rVV10 relaxation in our DFT code (68 atoms): 545 s on 16 vCPUs (AMD EPYC).", "r²SCAN+rVV10 single point in our DFT code (68 atoms): 151 s on 60 vCPUs (AMD EPYC).", "r²SCAN+rVV10 single points on the whole and its two parts in our DFT code (68 atoms): 101 s on 16 vCPUs (AMD EPYC).", "HSE06 run on the free sheet of BiOCl for its spin–orbit shifts, without the coupling, started from r²SCAN, in our DFT code (6 atoms): 737 s on 16 vCPUs (Intel Xeon).", "HSE06 run on the free sheet of BiOCl for its spin–orbit shifts, with the coupling, started from r²SCAN, in our DFT code (6 atoms): 1,462 s on 16 vCPUs (Intel Xeon)."]}